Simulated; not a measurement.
{"material": "amorphous Si₇₁Sr₁₉Ta₁₀ oxynitride with 33% N", "family": "silicate, aluminate and oxynitride glasses", "design": {"Al": 0, "Mg": 0, "Sr": 19, "La": 0, "Y": 0, "Sc": 0, "Ta": 10, "Ti": 0, "nitrogen": 33}, "nominal_atomic_percent": {"Si": 27.34, "Sr": 7.32, "Ta": 3.85, "O": 41.2, "N": 20.29}, "method": "A learned potential (a NEP fitted to r²SCAN) cooled 16 melts of about 401 atoms from 3999 K at 7 K/ps in LAMMPS. Anions were kept from pairing in the melts, and any percentage of N in the name is of the anions. The densities and neighbours are the potential's, at 300 K, over the 16 that stayed amorphous. The mean coordination counts the anions around a cation, which lie within 2.1 Å of Si, 3.3 Å of Sr and 2.6 Å of Ta, or 0.1 Å more for nitrogen. The neighbours are counted in the same way. The rest are means over small cells, which the potential quenched faster. r²SCAN in the DFT code relaxed the atoms without spin, in a cell whose volume the potential had set, and HSE06 was run on the result. A gap lies between a cell's highest filled and lowest empty levels at Γ, so tail and defect states count. The formation energy is from the elements' crystals and O₂ and N₂ molecules, with no correction. The quench is many orders of magnitude faster than any real melt's, and the glass has no hydrogen or pores, so a deposited film may be denser or lighter. This composition may crystallise, unmix or lose nitrogen when it is really melted.", "check_against_measurements": {"summary": "This method's density was compared with 56 measurements on bulk silicate, aluminate and oxynitride glasses, of which 23 were new after the potential's last refit. It was 4% low on average and 11% low at worst, in the only glass with Ta, and a change between two glasses was off by 3.7% (root mean square). Only one glass had Ti, and every one with nitrogen also had Mg, Sr, Sc, Y or La. The number density is the same quantity over the known mean mass, so it has the same errors. No deposited film was compared, and nor was any gap, formation energy or coordination number.", "properties": {"density": {"bar": "met", "least_change_taken_as_resolved": "8%"}, "number density": {"bar": "met", "least_change_taken_as_resolved": "8%"}}}, "density_g_per_cm3": {"mean": 3.62, "standard_error": 0.013}, "atoms_per_nm3": {"mean": 71.518, "standard_error": 0.272}, "mean_coordination": {"mean": 4.68, "standard_error": 0.014}, "formation_energy_ev_per_atom": {"mean": -2.307, "standard_error": 0.013}, "r2scan_gap_ev": {"mean": 2.849, "standard_error": 0.171}, "hse06_gap_ev": {"mean": 3.812, "standard_error": 0.178}, "each_glass_density_g_per_cm3": [3.589, 3.671, 3.622, 3.588, 3.587, 3.558, 3.631, 3.626, 3.561, 3.677, 3.645, 3.637, 3.573, 3.573, 3.751, 3.629], "neighbours": {"Si": {"O": {"number": 2.396, "distance_angstrom": 1.648}, "N": {"number": 1.606, "distance_angstrom": 1.72}}, "Sr": {"O": {"number": 5.047, "distance_angstrom": 2.721}, "N": {"number": 1.917, "distance_angstrom": 2.817}}, "Ta": {"O": {"number": 2.834, "distance_angstrom": 2.011}, "N": {"number": 2.328, "distance_angstrom": 2.028}}}, "small_cells": {"asked": 6, "relaxed": 6, "with_hse06": 6, "whose_relaxation_ended_early": 0, "with_crystalline_order": 0}, "run_times": ["a learned potential's quench at 7 K/ps in LAMMPS, 4 melts to a run, 4 runs (399 to 403 atoms): 3,871 to 4,045 s each on 4 vCPUs (AMD EPYC).", "a learned potential's quench of 6 small cells in LAMMPS (83 atoms): 432 s on 4 vCPUs (AMD EPYC).", "r²SCAN relaxation, 6 runs (78 to 83 atoms): 39 to 71 s each on 16 vCPUs (Intel Xeon).", "r²SCAN single point, 6 runs (78 to 83 atoms): 8 to 17 s each on 16 vCPUs (Intel Xeon).", "HSE06 single point, 6 runs (78 to 83 atoms): 21 to 41 s each on 16 vCPUs (Intel Xeon)."]}